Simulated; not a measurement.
{"formula": "BN", "space_group": "F-43m", "property": "a dopant's or impurity's charge states, levels and formation energy", "of": {"defect": "S on N's site"}, "series": ["Guests on N's site in BN (F-43m)", "S on N's site in different crystals"], "results": {"r²SCAN": {"method": {"name": "r²SCAN supercell at one k-point, searched from several starting structures in PBEsol, corrected for its size, and set against HSE06's band edges, with the energies of the states that are stable or nearly so from a larger supercell of 280 atoms", "program": "VASP 6.6.1 for the supercells and the alignment of the band edges, and our DFT code for the host's permittivities, gap in HSE06 and competing phases, with our own scripts for the search, the relaxations and the size correction", "known_error": "As it's run here, 16 levels of single donors were 0.12 eV from measured ones on average, or 39% of their mean depth. It gave no value for 4 more, which may be the harder ones. The tests of the method as it's run here weren't blind: the calculation, and our rules for which values count, were refined after results on those cases had been seen, though nothing was fitted to them. With earlier builds and no larger supercell, a blind test missed our pass mark on 20 donors, whose depths were 0.15 eV from measured ones on average (75% of the mean depth). Formation energies were checked only for 8 interstitial 3d metals in Si, and were 0.43 eV (16%) from measured ones on average, and mostly too low.", "formation_energies": "They are VASP's, all lowered by 0.17 eV, which is our DFT code's difference from it on single points at a charge of +1, each with its own elements. That is because VASP's PAW files here are lighter."}, "values": {"host_band_gap_in_HSE06_eV": 5.79, "stable_charges": [1, 0], "further_charges_may_be_stable": true, "transition_levels": [{"charges": "+1/0", "rests_on": "a hydrogen-like model with r²SCAN's band mass", "above_valence_band_eV": 5.68, "below_conduction_band_eV": 0.11, "kind": "shallow donor"}], "formation_energy_with_fermi_level_at_valence_band_top_eV": {"+1": 1.44, "0": 7.12}, "formation_energy_with_fermi_level_in_mid_gap_eV": 4.33, "growth_for_these_energies": {"favours_the_defect": "most", "chemical_potentials_from_elements_at_0_K_eV": {"S": -0.71, "N": -2.38}, "in_equilibrium_with": ["solid BS from our own calculations"]}}, "bader_charges": {"method": "Bader's partition of r²SCAN's density in our DFT code, on VASP's structures and spins, in units of e. They are usually much smaller than formal charges.", "by_the_cell's_charge": {"+1": {"guest": -1.47, "atom_that_it_replaces": -2.26, "nearest_neighbours": [{"element": "B", "count": 4, "mean_charge": 2.21, "in_the_perfect_crystal": 2.26}]}}}, "second_code": {"method": "Our DFT code repeated the stable states in r²SCAN as single points on VASP's structures and spins, with its own PAW files and its own energies of the elements. It then searched each for a lower electronic state, with the spin free and the atoms held. The structures, the band edges, any change in a larger supercell and any hydrogen-like estimate are taken from the first calculation, so those aren't checked.", "formation_energy_from_the_elements_in_mid_gap": {"VASP_eV": 6.18, "dft_eV": 6.01, "difference_as_percent": -2.8}, "search_by_charge": {"+1": "It found no state more than 0.05 eV lower."}}}, "HSE06": {"method": {"name": "HSE06 supercell at one k-point, with the atoms relaxed from where r²SCAN left them after a search in PBEsol, and corrected for its size, with r²SCAN's changes of energy in a larger supercell of 280 atoms", "program": "Our DFT code, after the semilocal runs in VASP 6.6.1, with our own scripts for the search, the relaxations and the size correction", "known_error": "As it's run here, 19 levels of single donors were 0.10 eV from measured ones on average, or 32% of their mean depth. It gave no value for 1 more, which may be the harder ones. The tests of the method as it's run here weren't blind: the calculation, and our rules for which values count, were refined after results on those cases had been seen, though nothing was fitted to them. With an earlier build of VASP, no larger supercell and the atoms held, a blind test missed our pass mark on 20 donors, whose depths were 0.13 eV from measured ones on average (59% of the mean depth)."}, "values": {"host_band_gap_eV": 5.79, "stable_charges": [1, 0], "further_charges_may_be_stable": true, "transition_levels": [{"charges": "+1/0", "rests_on": "a hydrogen-like model with r²SCAN's band mass", "above_valence_band_eV": 5.68, "below_conduction_band_eV": 0.11, "kind": "shallow donor"}]}}, "DD-RSH-CAM": {"method": {"name": "DD-RSH-CAM supercell at one k-point, with the atoms relaxed from where r²SCAN left them after a search in PBEsol, and corrected for its size, with r²SCAN's changes of energy in a larger supercell of 280 atoms", "program": "Our DFT code, after the semilocal runs in VASP 6.6.1, with our own scripts for the search, the relaxations and the size correction", "known_error": "As it's run here, 20 levels of single donors were 0.15 eV from measured ones on average, or 50% of their mean depth, and mostly too deep. The tests of the method as it's run here weren't blind: the calculation, and our rules for which values count, were refined after results on those cases had been seen, though nothing was fitted to them. With an earlier build of VASP, no larger supercell and the atoms held, a blind test missed our pass mark on 17 donors, whose depths were 0.19 eV from measured ones on average (79% of the mean depth)."}, "values": {"host_band_gap_eV": 6.54, "stable_charges": [1, 0], "further_charges_may_be_stable": true, "transition_levels": [{"charges": "+1/0", "rests_on": "a hydrogen-like model with r²SCAN's band mass", "above_valence_band_eV": 6.43, "below_conduction_band_eV": 0.11, "kind": "shallow donor"}]}}}, "agreement": "The functionals r²SCAN, HSE06 and DD-RSH-CAM agree that this defect can turn positive (a donor level), and that it is stable at a charge of +1 and 0. A level counts here however deep it is, and needn't dope the crystal. Further charges may be stable in each. The one level that can be compared is (+1/0): r²SCAN, HSE06 and DD-RSH-CAM make it shallow by the same hydrogen-like model, and differ by under 1% of the gap. These results aren't independent: the hybrids start from r²SCAN's structures and spins, or from each other's, and try no other charge, and r²SCAN takes HSE06's band edges.", "formation_energy_from_the_elements_in_mid_gap": {"about": "The guest comes from its element at 0 K, and any atom that it replaces returns to its own, so no compound limits their chemical potentials. The Fermi level is in the middle of HSE06's gap, and each method has its own lowest charge there. The elements have r²SCAN's structures and magnetic orders in each method, but for weak moments and moves worth under 0.05 eV, and any change that r²SCAN found in a larger supercell is added in each. Unless it's noted otherwise, the r²SCAN and rev-vdW-DF2 values are VASP's, shifted by our DFT code's difference from it on single points in r²SCAN. The HSE06 value comes from the same code and supercells as its levels, with no dispersion forces. The rev-vdW-DF2 value comes from single points in VASP on r²SCAN's structures and spins, at each charge within 0.5 eV of the lowest in r²SCAN. HSE06's and rev-vdW-DF2's formation energies haven't been checked against measurements.", "r²SCAN": {"program": "VASP, shifted towards our DFT code", "charge": 1, "energy_eV": 6.01}, "HSE06": {"program": "our DFT code", "charge": 1, "energy_eV": 5.82, "by_charge_with_fermi_level_at_valence_band_top_eV": {"+1": 2.92}}, "rev-vdW-DF2": {"program": "VASP, shifted towards our DFT code", "charge": 1, "energy_eV": 5.98}, "agreement": {"on_the_sign": "they agree", "spread_eV": 0.19, "spread_as_percent_of_the_mean_size": 3}}, "explaining_quantities": {"about": "These are for the first supercell, and the charges that came out stable, except those whose energy is only an estimate. Each functional relaxes from the last one's structure, and stops once it's predicted to gain under 8 meV more (16 in r²SCAN, after its first step), so distances may be a few hundredths of an Å off its own minimum, or still the last one's. One k-point can split bonds that should be equal, by as much as 6% for a soft centre in a narrow gap, and so a splitting of that size doesn't show a real distortion. A guest's move off its site may be false too. Orbitals are Kohn–Sham ones at the supercell's one k-point, which misses the band edges, and count from that functional's own valence-band top with no correction for the cell's charge, so they aren't transition levels. The nearest atoms needn't all be bonded.", "host_band_edges_on_r²SCAN's_structure_with_the_mean_potentials_aligned": {"r²SCAN": {"valence_band_top_eV": 0.0, "conduction_band_bottom_eV": 4.98}, "HSE06": {"valence_band_top_eV": -0.7, "conduction_band_bottom_eV": 5.09}}, "host_static_permittivity_in_r²SCAN_principal_values": [6.9, 6.9, 6.9], "r²SCAN": {"moments_and_shares": "within VASP's atomic spheres", "nearest_atoms_of_the_replaced_atom_Å": {"B": [1.56, 1.56, 1.56, 1.56]}, "by_charge": {"+1": {"no_atom_moved_in_this_functional": true, "nearest_atoms_Å": {"B": [1.78, 1.78, 1.78, 1.78]}, "guest_off_its_site_Å": 0.0, "largest_move_of_a_host_atom_Å": 0.22, "the_cell's_moment_μB": 0, "highest_filled_orbital": {"eV": -0.19, "percent_on_the_guest": 2}, "lowest_empty_orbital": {"eV": 5.49, "percent_on_the_guest": 2}}}}, "HSE06": {"moments_and_shares": "Hirshfeld's and Voronoi's, in our DFT code", "nearest_atoms_of_the_replaced_atom_Å": {"B": [1.56, 1.56, 1.56, 1.56]}, "by_charge": {"+1": {"nearest_atoms_Å": {"B": [1.78, 1.78, 1.78, 1.78]}, "guest_off_its_site_Å": 0.0, "largest_move_of_a_host_atom_Å": 0.22, "the_cell's_moment_μB": 0, "highest_filled_orbital": {"eV": -0.22, "percent_on_the_guest": 2}, "lowest_empty_orbital": {"eV": 6.33, "percent_on_the_guest": 2}}}}, "DD-RSH-CAM": {"moments_and_shares": "Hirshfeld's and Voronoi's, in our DFT code", "nearest_atoms_of_the_replaced_atom_Å": {"B": [1.56, 1.56, 1.56, 1.56]}, "by_charge": {"+1": {"nearest_atoms_Å": {"B": [1.79, 1.78, 1.79, 1.79]}, "guest_off_its_site_Å": 0.0, "largest_move_of_a_host_atom_Å": 0.23, "the_cell's_moment_μB": 0, "highest_filled_orbital": {"eV": -0.23, "percent_on_the_guest": 2}, "lowest_empty_orbital": {"eV": 7.11, "percent_on_the_guest": 2}}}}}, "structure": {"host": {"relaxed_in": "r²SCAN", "relaxed_by": "our DFT code", "cell": {"a": 3.61}, "sites": [["B", "4a", 0, 0, 0], ["N", "4c", 0.25, 0.25, 0.25]], "starting_structure": "a measured one from the Crystallography Open Database"}, "defect_in_r²SCAN": {"supercell_vectors_Å": [[-7.219, 0.0, 7.219], [0.0, 7.219, 7.219], [-7.219, 7.219, 0.0]], "the_16_nearest_atoms_from_the_guest_by_charge_Å": {"+1": [["B", -1.03, -1.03, -1.03], ["B", -1.03, 1.03, 1.03], ["B", 1.03, 1.03, -1.03], ["B", 1.03, -1.03, 1.03], ["N", -1.83, 1.83, 0.0], ["N", -1.83, 0.01, 1.83], ["N", -0.01, 1.84, 1.83], ["N", 1.83, -1.83, 0.0], ["N", 1.84, -0.01, 1.83], ["N", 0.01, -1.84, 1.83], ["N", -1.83, -1.83, -0.01], ["N", 0.0, 1.83, -1.84], ["N", -1.83, 0.0, -1.84], ["N", 1.84, 1.83, -0.01], ["N", 0.0, -1.83, -1.84], ["N", 1.83, 0.01, -1.84]]}}}, "notes": {"on all the methods": ["Charges from +1 to −1 were calculated, in a supercell of 128 atoms whose images lie 10.2 Å apart. There, at one mean-value k-point, away from Γ, VASP relaxed 13 defect structures with PBEsol, and then, with r²SCAN, the best at each charge that the defect held. A relaxation stops, often at its first step in the second functional, once it is predicted to gain under 4 meV more in the first or 8 meV in the second (16 after its first step), and that gain is counted. One that runs out of steps may have up to 50 meV left. The size correction (after Kumagai and Oba) uses a static permittivity of 6.9. Of the structures in PBEsol, 4 began from random distortions, at a charge of +1. Where PBEsol left other forms near the best there, the lowest few were relaxed in r²SCAN too. That stage found no clearly lower state that is counted.", "At a charge of −1 the extra electrons spread widely from each of the search's usual starting structures that settled in PBEsol, whose conduction band lies too low. So three distorted starting structures were relaxed again at a k-point where that band lies 0.51 eV higher. The lowest structure that kept those electrons localised wasn't the best at that charge back at the usual k-point. A DX centre isn't ruled out.", "Only the nearest neighbours are listed, so longer bonds may be left out.", "Every value leaves out spin–orbit coupling, which in r²SCAN hardly changes the host's gap.", "The host was relaxed with its symmetry kept. On a coarser k-mesh that both codes took, VASP's gap with the supercell's PAW files differs from our DFT code's in HSE06 by −0.008 eV (−0.1%), and in DD-RSH-CAM by −0.005 eV (−0.1%).", "DD-RSH-CAM's share of exact exchange comes from the electronic permittivity in r²SCAN, and wasn't made self-consistent. Fitted to the screening in the random-phase approximation on r²SCAN's bands, its inverse range is 1.65 Å⁻¹.", "The search can still miss a lower structure. In 91 settled defects of a random sample, twelve further random starting structures at each charge that they held lowered the least energy at some Fermi level by over 0.1 eV in 11, in r²SCAN's first supercell. The median of those falls was 0.4 eV (17% of the gap), and the largest 1.9 eV. Counting unstable charges too, 27 of 424 states fell by over 0.1 eV. This record's values include no such further random structures.", "To scale any error here, 0.1 eV is 1.7% of this crystal's gap in HSE06. The tests and other runs of ours that the methods' notes cite mostly used earlier builds of the programs."], "on r²SCAN": ["Aligned by the mean electrostatic potential, HSE06's valence-band top lies 0.70 eV below r²SCAN's, and its conduction-band bottom 0.11 eV above r²SCAN's, whose gap is 4.98 eV with the supercell's settings. Unless it is said below, a deep level stays put while those edges move, so its depth changes by that edge's shift.", "With r²SCAN, VASP also relaxed the states that are stable or nearly so in a larger supercell, of 280 atoms whose images lie 13.0 Å apart, and corrected them likewise. That changed their energies by −0.08 eV at +1. The results include those changes, while the structures are the first cell's. Any other charge takes the change of the nearest one that was repeated. Counting from the valence-band top, the first cell alone gave (+1/0) shallow, about 0.11 eV from the conduction-band bottom by a hydrogen-like model.", "The level (+1/0) is shallow: no deeper state of its electron was found by a search that began in PBEsol, and a hydrogen-like model with a calculated band mass of 0.38 free-electron masses binds it by roughly 0.11 eV.", "At a charge of +1, it has 4 B at 1.78 Å, where N had 4 B at 1.56 Å.", "With the Fermi level at the valence-band top, the formation energy is 13.97 eV at a charge of −1. By these runs that charge is never stable, and in a larger cell the defect may not keep it.", "N₂ is taken as no richer than at 1000 K and 1 bar, and all else is at 0 K.", "The supercell's shape and volume were held, and the strain around this S reaches its images, so the formation energies may be too high or too low.", "HSE06 often makes so wide a gap too narrow, by a few tenths of an eV or, in the widest, by over 2 eV, so levels may lie further from one edge or both than is given, and one just inside the true gap may be missed. The edges' error also passes into the formation energies of charged states, and of those with a shallow or localised carrier.", "The chemical potentials rest on energies at 0 K in r²SCAN, by our DFT code, of the elements, the host and any competing phases, each relaxed within its symmetry and searched for lower magnetic states in small cells. Those phases were picked from lists of known and predicted crystals by earlier calculations and learned potentials' estimates, so one may have been missed. Unmeasured cells that seem to be only the host with a little of the guest weren't counted.", "The formation energy depends only on the difference between the two chemical potentials, and other pairs may give the same.", "The potentials depend on a compound of which our lists have no measured structure. If it isn't really so stable, the defect would usually cost less."], "on HSE06": ["Our DFT code then relaxed the perfect cell and three of the defect's structures in HSE06, on the same lattice. The perfect cell's atoms hardly moved. The valence-band top is the perfect cell's highest level, moved by HSE06's step from its k-point to the true top, and the gap of 5.8 eV is HSE06's by our DFT code.", "At each structure's end our DFT code searched for a lower electronic state, with the net spin free. The atoms were held in that search, so it can miss a state that is lower only once they have moved. For the states that count it found none more than 0.03 eV lower.", "With r²SCAN, VASP also relaxed the states that are stable or nearly so in a larger supercell, of 280 atoms whose images lie 13.0 Å apart, and corrected them likewise. That changed their energies by −0.08 eV at +1. HSE06 wasn't run in that cell, and its energies at those charges are given the same changes. Any other charge takes the change of the nearest one that was repeated.", "As the Fermi level rises through the gap, the defect's charge goes from +1 to 0. (+1/0) is shallow: no deeper state of its electron was found, and a hydrogen-like model with a calculated band mass of 0.38 free-electron masses binds it by roughly 0.11 eV. No negative state was found to be stable in the gap.", "Counting from the valence-band top, the study from r²SCAN's energies, in the same gap, has (+1/0) shallow, about 0.11 eV from the conduction-band bottom by a hydrogen-like model.", "At a charge of +1, it has 4 B at 1.78 Å, where N had 4 B at 1.56 Å.", "In HSE06 some of the charge is in a band at a charge of 0 and −1, so those are left out.", "The defect's own relaxation in HSE06 gained 0.00 eV at +1.", "These further numbers aren't settled. A state at a charge of 0 isn't counted, since some of the charge is in a band. If it is counted, then by HSE06's own states, at +1, 0 and −1, (+1/0) lies 0.13 eV inside the conduction band. The energy of so spread an electron depends on the cell. At its one k-point, the perfect crystal's lowest empty level lies 0.76 eV above the conduction-band bottom, and the electron gains up to 0.17 eV by exchange with itself.", "A shallow level's depth isn't the hybrid's own, since the model takes the mass and permittivity that the study in r²SCAN used. HSE06 often makes so wide a gap too narrow, by a few tenths of an eV or, in the widest, by over 2 eV, so levels may lie further from one edge or both than is given, and one just inside the true gap may be missed."], "on DD-RSH-CAM": ["Our DFT code then relaxed the perfect cell and three of the defect's structures in DD-RSH-CAM, on the same lattice. The perfect cell's atoms hardly moved. The valence-band top is the perfect cell's highest level, moved by DD-RSH-CAM's step from its k-point to the true top, and the gap of 6.5 eV is DD-RSH-CAM's by our DFT code. DD-RSH-CAM's share of exact exchange falls from 100% at short range to 22% at long range, which is the inverse of the crystal's electronic permittivity, and is half way between at 0.3 Å.", "At each structure's end our DFT code searched for a lower electronic state, with the net spin free. The atoms were held in that search, so it can miss a state that is lower only once they have moved. For the states that count it found none more than 0.03 eV lower.", "With r²SCAN, VASP also relaxed the states that are stable or nearly so in a larger supercell, of 280 atoms whose images lie 13.0 Å apart, and corrected them likewise. That changed their energies by −0.08 eV at +1. DD-RSH-CAM wasn't run in that cell, and its energies at those charges are given the same changes. Any other charge takes the change of the nearest one that was repeated.", "As the Fermi level rises through the gap, the defect's charge goes from +1 to 0. (+1/0) is shallow: no deeper state of its electron was found, and a hydrogen-like model with a calculated band mass of 0.38 free-electron masses binds it by roughly 0.11 eV. No negative state was found to be stable in the gap.", "Counting from the valence-band top, the study from r²SCAN's energies, in HSE06's gap of 5.8 eV, has (+1/0) shallow, about 0.11 eV from the conduction-band bottom by a hydrogen-like model.", "At a charge of +1, it has 4 B at 1.79 Å, where N had 4 B at 1.56 Å.", "In DD-RSH-CAM some of the charge is in a band at a charge of 0 and −1, so those are left out.", "The defect's own relaxation in DD-RSH-CAM gained 0.00 eV at +1.", "These further numbers aren't settled. A state at a charge of 0 isn't counted, since some of the charge is in a band. If it is counted, then by DD-RSH-CAM's own states, at +1, 0 and −1, (+1/0) lies 0.13 eV below the conduction-band bottom. The energy of so spread an electron depends on the cell. At its one k-point, the perfect crystal's lowest empty level lies 0.79 eV above the conduction-band bottom, and the electron gains up to 0.44 eV by exchange with itself.", "A shallow level's depth isn't the hybrid's own, since the model takes the mass and permittivity that the study in r²SCAN used."]}, "run_times": ["HSE06 single point, with a search for lower states, in our DFT code (128 atoms): 215 s on 8 vCPUs (AMD EPYC).", "HSE06 relaxation, with a search for lower states, in our DFT code (128 atoms): 81 s on 8 vCPUs (AMD EPYC).", "HSE06 band edges of the host in our DFT code (2 atoms): 5 s on 16 vCPUs (AMD EPYC).", "HSE06 relaxation, with a search for lower states, in our DFT code, 2 runs (128 atoms): 16 s each on one H100.", "HSE06 relaxation, with a search for lower states, in our DFT code (128 atoms): 20 s on one H200.", "DD-RSH-CAM single point, with a search for lower states, in our DFT code (128 atoms): 271 s on 8 vCPUs (AMD EPYC).", "DD-RSH-CAM relaxation, with a search for lower states, in our DFT code (128 atoms): 178 s on 8 vCPUs (AMD EPYC).", "DD-RSH-CAM band edges of the host in our DFT code (2 atoms): 8 s on 16 vCPUs (AMD EPYC).", "DD-RSH-CAM relaxation, with a search for lower states, in our DFT code, 2 runs (128 atoms): 20 to 30 s each on one H200.", "DD-RSH-CAM relaxation, with a search for lower states, in our DFT code (128 atoms): 31 s on one H100.", "HSE06 single point of a reference in our DFT code, 2 runs (2 to 32 atoms): 8 to 83 s each on 8 vCPUs (AMD EPYC).", "r²SCAN single point, with a search for lower states, in our DFT code, 2 runs (128 atoms): 38 s each on 8 vCPUs (AMD EPYC).", "r²SCAN single point of a reference in our DFT code, 2 runs (2 to 32 atoms): 3 to 6 s each on 8 vCPUs (AMD EPYC)."]}